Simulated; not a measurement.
{"formula": "La2MgIr3As4", "space_group": "P-4m2", "property": "optical response and colour of a metal", "method": {"name": "r²SCAN", "program": "dft", "known_error": "In our tests on 21 metals, its reflectance near 633 nm missed the measured one by 4 percentage points in the median, but by 19 to 28 in copper, TiN and AuAl₂, and in an earlier test by 38 in VN."}, "notes": ["The spectrum is that of independent particles, without local fields or spin–orbit coupling. The free electrons' damping isn't calculated, but taken as 0.1 eV. The transitions between bands are smeared by 0.1 eV, and their lifetimes, which would smooth peaks and dips, are left out.", "A reflectance is a flat surface's at normal incidence, and the colour is that of its mirror reflection in daylight. They and ε are means over polarisations. The film is free-standing and has that mean ε, and the sunlight is AM1.5G. The sphere is far smaller than the wavelength, and a value for a range is a mean over photon energy. The dip is the lowest clear local minimum from 390 to 750 nm, and its place is only rough.", "r²SCAN misplaces the f levels of La, so the transitions from or to them are unreliable.", "The lowest plasmon is taken as the first energy at which ε₁ rises through zero with an ε₂ under 2, or under 5 if that zero is sharp. The strongest peak of energy loss can lie far higher. Over 8 eV ε₁ often grazes zero, so the plasmon can be many eV wide, and another zero could have counted. Its energy hasn't been tested against measurement."], "structure": {"cell": {"a": 4.362, "c": 10.215}, "sites": [["La", "2g", 0, 0.5, 0.2619], ["Mg", "1a", 0, 0, 0], ["Ir", "1b", 0.5, 0.5, 0], ["Ir", "2g", 0, 0.5, 0.6114], ["As", "1c", 0.5, 0.5, 0.5], ["As", "1d", 0, 0, 0.5], ["As", "2g", 0, 0.5, 0.8562]], "relaxed_in": "r²SCAN", "starting_structure": "a calculated one from the Alexandria database"}, "values": {"unscreened_plasma_energy_of_free_electrons_eV": 3.97, "least_unscreened_plasma_energy_over_polarisations_eV": 3.05, "polarisation_of_plasmon_and_onset": "across c", "lowest_plasmon_eV": 16.64, "interband_onset_eV": null, "reflectance_percent": {"450 nm": 39, "550 nm": 37, "633 nm": 40, "650 nm": 40}, "permittivity_at_633_nm": {"ε1": 3.5, "ε2": 11}, "dip_in_reflectance": {"wavelength_nm": 520, "reflectance_percent": 35}, "interband_ε2": {"0.5 eV": 42, "0.75 eV": 23, "1 eV": 26, "1.25 eV": 18, "1.5 eV": 13, "2 eV": 11, "3 eV": 13, "5 eV": 9.1}, "colour_CIELAB": {"L*": 68, "a*": 5, "b*": -2, "C*": 5}, "sunlight_absorbed_by_an_opaque_piece_percent": 50, "daylight_through_a_10_nm_film_percent": 39, "width_of_hyperbolic_range_eV": 0.0, "absorption_of_a_small_sphere_in_water_um2_per_um3": {"400 to 700 nm": 15, "700 to 1350 nm": 8.6}, "mean_interband_ε2_from_800_to_2500_nm": 23}, "ground_state": {"method": "r²SCAN", "program": "dft", "energy_above_hull_meV_per_atom": 76, "magnetic_order": "none"}, "notes_on_the_results": {"notes": ["The free electrons' plasma energy is 3.97 eV (4.4 across c and 3.1 along c). The plasmon is given for light polarised across c, where the crystal conducts best. That polarisation's ε₁ first rises through zero at 1.81 eV, but with an ε₂ of 11 that is too damped to count as a plasmon. The lowest zero that is sharp, or has little loss, is the plasmon at 16.64 eV.", "Up to 8 eV, the mean ε₂ of the transitions between bands has local peaks of 13 at 3.1 eV and 11 at 6.6 eV. For light polarised across c, the ε₂ of the transitions between bands is already over 1 at 0.3 eV, the lowest energy that is looked at, so no onset is given. A clear window, in which it stays under 1 just above the plasmon, is looked for only where the plasmon lies under 5 eV.", "The absorption of a small sphere of it in water has no strong, clear peak between 0.5 and 5 eV, but rises to 47 μm² per μm³ by 5 eV. The sphere's plasmon needs ε₁ near −3.5 and a small ε₂.", "From 4.48 eV to 4.88 eV, ε₁ is negative for one polarisation and positive for another, and that is the widest of several such stretches. But to count as hyperbolic it has to be larger in size than ε₂ in both, and no such range is 0.05 eV wide. Within that stretch it comes nearest at 4.68 eV, where ε is 2.4 + 9.6i across c and −1.4 + 9.8i along c."]}, "run_times": {"this_property": ["r²SCAN single point with independent-particle optics (10 atoms, 294 k-points, 147-point k-mesh for the optics, 169 bands, k·p interpolation between the k-points): 94 s on 4 vCPUs (AMD EPYC)."]}}